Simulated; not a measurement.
{"formula": "Ni9Pt2Ge", "space_group": "P4/mmm", "property": "band gap", "method": {"name": "HSE06, without phonons or spin–orbit coupling", "program": "dft", "known_error": "In our tests HSE06 closed several narrow gaps, of up to 0.3 eV, and an optical one of 0.75 eV. A zero can also be false where the real crystal has a lower symmetry."}, "notes": ["The remaining notes are on the crystal's structure and ground state.", "r²SCAN can give a metal moments that are too large, or that the real one lacks, and can choose the wrong order."], "structure": {"cell": {"a": 3.607, "c": 10.71}, "sites": [["Ni", "1a", 0, 0, 0], ["Ni", "2e", 0, 0.5, 0.5], ["Ni", "2g", 0, 0, 0.3278], ["Ni", "4i", 0, 0.5, 0.1596], ["Pt", "2h", 0.5, 0.5, 0.3322], ["Ge", "1c", 0.5, 0.5, 0]], "relaxed_in": "r²SCAN", "starting_structure": "a calculated one from the Alexandria database"}, "values": {"band_gap_eV": 0.0}, "ground_state": {"method": "r²SCAN", "program": "dft", "energy_above_hull_meV_per_atom": 21, "band_gap_eV": 0.0, "band_gap_with_spin_orbit_eV": 0.0, "magnetic_order": "ferromagnetic"}, "notes_on_the_results": {"notes": ["Neither spin has a gap at the Fermi level in HSE06.", "HSE06's result is from a start with a U on the d or f orbitals (but none in the result), which ends 17 meV per atom below the usual start, with no atom moved."]}, "run_times": {"this_property": ["HSE06 single point with band energies, 2 runs (12 atoms, 128 k-points, bands at 7 k-points, spin-polarised): 75 s to 2.4 min each on 16 vCPUs (Intel Xeon).", "HSE06 single point (12 atoms, 128 k-points, spin-polarised): 46 s on 16 vCPUs (AMD EPYC).", "Together these used 71 vCPU-minutes."]}}